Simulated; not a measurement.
{"formula": "Pd8Ga", "space_group": "I4/mmm", "property": "orbital make-up of the electronic states", "method": {"name": "r²SCAN, with Löwdin's projections of the states", "program": "our DFT code", "known_error": "In our tests on 61 crystals, our DFT code and VASP agreed within 0.05 eV on a centre and 1 point on a share nine times in ten, but another choice of orbitals often changes a share by 10 to 60% of itself, and typically moves a centre by 0.1 eV, or by 0.3 for an early metal's d and 0.7 for a metal's p."}, "notes": ["Our DFT code projects the states on free atoms' orbitals, made orthogonal by Löwdin's method, and our own script averages over energy, so counts and shares are approximate.", "A shell's centre is the mean energy of the middle 80% of its filled states, over all its element's atoms, and its marks are the means around their 10% and 90% points. Its count includes its share of the bonds, so a formally empty shell has one too.", "Energies are from the Fermi level, and states are counted down to −12 eV, or −17 for Ga 4s and Ga 4p. A shell may have gaps between its marks, so its centre is a mean and needn't be a level. Weight in a distant band can pull a mark far out, and the centre too.", "Densities of states are of both spins, and are converged to about 5%, except beside narrow peaks and in dips. Those at the Fermi level are averaged over about 0.1 eV, so beside a steep edge they take in its tail.", "The rest of the states lies in shells that aren't named, such as most elements' outer s, or in no orbital, as between the atoms. Most metals' empty p shells aren't projected on, so their neighbours' counts and shares take in part of that weight."], "values": {"filled_shells": {"Pd 4d": {"electrons_per_atom": 9.3, "centre_eV": -2.6, "lower_mark_eV": -4.7, "upper_mark_eV": -0.6}, "Ga 4s": {"electrons_per_atom": 1.1, "centre_eV": -7.15, "lower_mark_eV": -8.3, "upper_mark_eV": -2.4}, "Ga 4p": {"electrons_per_atom": 2.0, "centre_eV": -3.88, "lower_mark_eV": -5.5, "upper_mark_eV": -1.3}}, "states_at_the_fermi_level_per_eV_per_atom": 1.18, "mean_states_per_eV_per_atom_in_ranges_from_the_fermi_level": {"−1.5 to 0 eV": 1.62, "−0.3 to 0 eV": 1.25, "0 to 0.3 eV": 0.79, "0 to 1.5 eV": 0.39}, "shares_at_the_fermi_level_percent": {"Pd 4d": 92, "Ga 4p": 2, "Ga 4s": 1, "the rest": 5}, "states_at_the_fermi_level_per_eV_per_atom_of_its_element": {"Pd 4d": 1.23, "Ga 4s": 0.11, "Ga 4p": 0.16}}, "structure": {"cell": {"a": 8.274, "c": 3.884}, "sites": [["Pd", "8h", 0.3362, 0.3362, 0], ["Pd", "8i", 0.3307, 0, 0], ["Ga", "2a", 0, 0, 0]], "relaxed_in": "r²SCAN", "starting_structure": "a calculated one from the Open Quantum Materials Database"}, "ground_state": {"method": "r²SCAN", "program": "our DFT code", "energy_above_hull_meV_per_atom": 12, "magnetic_order": "none"}, "notes_on_the_results": {"notes": ["Within 1.5 eV of the Fermi level the density of states, per eV and atom and averaged over about 0.1 eV, is highest (2.22) at −0.70 eV. Within 1.5 eV of the Fermi level it is lowest (0.26) at the upper end of that range."]}, "run_times": {"this_property": ["Our DFT code, r²SCAN single point with density of states (9 atoms, 10×10×10 k-mesh, 19×19×19 k-mesh for the density of states): 38 s on 16 vCPUs (AMD EPYC)."]}}